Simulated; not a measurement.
{"formula": "Ca3PbH2", "space_group": "Cmcm", "property": "Seebeck coefficient against doping and temperature", "of": {"carriers": "holes"}, "method": {"name": "Boltzmann equation at a constant relaxation time, on r²SCAN's bands with spin–orbit coupling", "program": "The DFT code and BoltzTraP2 26.3.1", "known_error": "In our tests on six undoped semimetals at 300 K, it had the wrong sign in four, and missed the measured coefficients by 9 to 177 μV/K. In later tests with the DFT code on ScAs and WSi₂, whose bands overlap by over 1 eV, it had the right signs, and missed their small coefficients by up to 7 μV/K. In our tests on 18 doped crystals with gaps under 1 eV in r²SCAN, it missed 76 measured coefficients by 24 μV/K in the median, and nine in ten by under 100."}, "notes": ["BoltzTraP2 interpolated the bands from 130 k-points that symmetry leaves distinct, and misses further points near the edges by about 1 meV.", "The undoped values hang on the gap, and the coefficient above all on the assumption that electrons and holes have the same relaxation time.", "Each mass is that of one parabolic band with as many holes and the same conductivity or Seebeck coefficient. Those are of the holes alone, and count the undoped crystal's own among them.", "The values without an axis are for grains of all orientations side by side.", "While one sign of carrier conducts, the coefficient depends on how the relaxation time changes with energy, and not on its length. The second set of values has scattering in proportion to the density of states, which in doped crystals missed measurements by more, nearly always falling short, and sometimes had the wrong sign.", "Doping only moves the Fermi level in the static crystal's bands, which is crude at 10²¹ per cm³. Phonon drag and polarons are left out, and whether the crystal can be so doped or so heated isn't calculated.", "The remaining notes are on the crystal's structure and ground state.", "The ground state's two gaps alone don't show whether spin–orbit coupling has inverted the bands.", "Without spin–orbit coupling, the gap in r²SCAN of a compound of Pb, Bi or Po can be far wider than the real one, as it is in PbTe and Bi₂Te₃.", "With spin–orbit coupling a gap in r²SCAN is usually too narrow, unless the bands are inverted, so it needn't be nearer the real one than the gap without."], "caution": "Some of these results are doubtful; see the notes after them.", "values": {"net_doping_per_cm3": [1e+18, 1e+19, 1e+20, 1e+21], "seebeck_coefficient_microvolt_per_K": {"300 K": [223, 220, 76, 53], "600 K": [-60, 93, 156, 87], "900 K": [-100, -69, 145, 115]}, "seebeck_coefficient_with_scattering_by_density_of_states_microvolt_per_K": {"300 K": [105, 161, 26, -79], "600 K": [-129, -32, 65, -54], "900 K": [-136, -129, -12, -25]}, "seebeck_coefficient_by_axis_microvolt_per_K": {"a": {"300 K": [355, 221, 74, 12], "600 K": [174, 237, 145, 42], "900 K": [81, 116, 185, 75]}, "b": {"300 K": [142, 225, 83, 130], "600 K": [-121, 43, 199, 150], "900 K": [-121, -90, 180, 163]}, "c": {"300 K": [-12, 216, 79, 83], "600 K": [-204, -92, 164, 123], "900 K": [-182, -172, 57, 145]}}, "conductivity_over_relaxation_time_1e18_per_ohm_m_s": {"300 K": [0.093, 0.62, 4.8, 15], "600 K": [0.77, 0.8, 3.4, 14], "900 K": [2.3, 2.1, 2.7, 12]}, "conductivity_over_relaxation_time_by_axis_1e18_per_ohm_m_s": {"a": {"300 K": [0.17, 1.3, 9.8, 24], "600 K": [0.8, 1.2, 6.8, 21], "900 K": [1.9, 2.0, 4.4, 18]}, "b": {"300 K": [0.031, 0.18, 1.5, 8.4], "600 K": [0.34, 0.31, 1.2, 8.7], "900 K": [1.2, 1.1, 1.3, 7.9]}, "c": {"300 K": [0.083, 0.37, 2.9, 11], "600 K": [1.2, 0.87, 2.2, 11], "900 K": [3.8, 3.3, 2.5, 11]}}, "undoped_seebeck_coefficient_microvolt_per_K": {"300 K": -62, "600 K": -77, "900 K": -103}, "undoped_seebeck_coefficient_with_scattering_by_density_of_states_microvolt_per_K": {"300 K": -152, "600 K": -137, "900 K": -136}, "undoped_seebeck_coefficient_by_axis_microvolt_per_K": {"a": {"300 K": 270, "600 K": 160, "900 K": 76}, "b": {"300 K": -169, "600 K": -136, "900 K": -124}, "c": {"300 K": -281, "600 K": -210, "900 K": -183}}, "undoped_conductivity_over_relaxation_time_1e18_per_ohm_m_s": {"300 K": 0.074, "600 K": 0.79, "900 K": 2.3}, "undoped_conductivity_over_relaxation_time_by_axis_1e18_per_ohm_m_s": {"a": {"300 K": 0.082, "600 K": 0.78, "900 K": 1.9}, "b": {"300 K": 0.03, "600 K": 0.36, "900 K": 1.2}, "c": {"300 K": 0.11, "600 K": 1.2, "900 K": 3.9}}, "undoped_carriers_of_each_sign_per_cm3": {"300 K": 4.7e+17, "600 K": 6.2e+18, "900 K": 2.3e+19}, "fermi_level_below_the_valence_band_top_eV": {"300 K": [-0.06, 0.01, 0.12, 0.28], "600 K": [-0.09, -0.05, 0.07, 0.25], "900 K": [-0.13, -0.11, 0.0, 0.22]}, "conductivity_mass_in_electron_masses": {"300 K": [0.45, 0.46, 0.59, 1.9], "600 K": [0.66, 0.67, 0.83, 2.0], "900 K": [1.1, 1.2, 1.3, 2.3]}, "seebeck_mass_in_electron_masses": {"300 K": [0.54, 0.54, 0.57, 1.8], "600 K": [0.65, 0.65, 0.73, 1.5], "900 K": [0.91, 0.91, 0.97, 1.4]}, "highest_power_factor_over_relaxation_time_1e10_W_per_m_K2_s": {"300 K": 4.0, "600 K": 10, "900 K": 16}, "doping_at_that_power_factor_per_cm3": {"300 K": 1e+21, "600 K": 1e+21, "900 K": 9e+20}, "seebeck_coefficient_at_that_power_factor_microvolt_per_K": {"300 K": 53, "600 K": 87, "900 K": 119}, "with_a_coefficient_of_at_least_100_microvolt_per_K": {"highest_power_factor_over_relaxation_time_1e10_W_per_m_K2_s": {"300 K": 3.5, "600 K": 9.0}, "doping_at_that_power_factor_per_cm3": {"300 K": 3e+19, "600 K": 4e+20}, "seebeck_coefficient_at_that_power_factor_microvolt_per_K": {"300 K": 145, "600 K": 100}}, "gap_of_these_bands_eV": 0.15}, "structure": {"cell": {"a": 8.887, "b": 11.415, "c": 5.265}, "sites": [["Ca", "4c", 0, 0.1084, 0.25], ["Ca", "8g", 0.2033, 0.3893, 0.25], ["Pb", "4c", 0, 0.6929, 0.25], ["H", "8e", 0.1515, 0, 0]], "relaxed_in": "r²SCAN", "starting_structure": "a measured one from the Crystallography Open Database"}, "ground_state": {"method": "r²SCAN", "program": "dft", "energy_above_hull_meV_per_atom": 0, "magnetic_order": "none"}, "notes_on_the_results": {"notes": ["The undoped crystal's own electrons and holes change the coefficient by 10 μV/K or more up to 10¹⁸ per cm³ at 300 K, up to 10¹⁹ at 600 K and up to 10²⁰ at 900 K, and the second set's often at heavier doping and lower temperature too. Those values, of which some even have their sign reversed, hang on the gap, and on giving electrons and holes the same relaxation time. r²SCAN usually makes a gap too narrow. HSE06 gives these bands a gap of 0.26 eV.", "The bands have a gap of 0.15 eV, against a gap of 0.37 eV without spin–orbit coupling. A narrow gap or an overlap can change much with the method, and these results with it.", "Within 0.3 eV of their top, the valence bands have maxima at Γ (one valley) and at the zone-boundary point k = (0.5, 0.5, 0) (2 valleys, 0.28 eV lower). Here k is in the reciprocal axes of the conventional cell. Valleys with a barrier of under 15 meV between them count as one.", "The highest power factor is sought among the dopings of 10¹⁷ to 10²¹ per cm³ that give the coefficient the carriers' own sign, and leave the Fermi level within 0.5 eV of the gap. At 300 and 600 K it is still rising at one of those limits. At 300 and 600 K its coefficient is under 100 μV/K in size, so the carriers' own conduction of heat would leave a poor thermoelectric."]}, "run_times": {"this_property": ["r²SCAN+SOC single point with band energies, 3 runs (12 atoms, 80 k-points): from 16 s (bands at 36 k-points) to 21 s (bands at 55 k-points) on 16 vCPUs (AMD EPYC), summing to 56 s.", "BoltzTraP2, band interpolation and Boltzmann transport (12 atoms, 7 bands, 130 irreducible k-points): 4 s on 4 vCPUs (AMD EPYC).", "BoltzTraP2, band interpolation and search for valleys (12 atoms, 7 bands, 130 irreducible k-points): 2 s on 4 vCPUs (AMD EPYC).", "Together these used 15 vCPU-minutes."]}}